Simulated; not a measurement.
{"formula": "Sr6Nb2O11", "space_group": "P1", "property": "spin–orbit splittings at the band edges", "method": {"name": "r²SCAN with spin–orbit coupling", "program": "dft", "known_error": "In our tests on 11 semiconductors with no atom heavier than tellurium, r²SCAN's split-off energies were typically 5% under the measured ones (in Carrier and Wei, arXiv:cond-mat/0403409), while its gaps are usually too narrow, and its spin splittings have had only one test against measurement (Sakano et al., arXiv:1205.3005)."}, "notes": ["The bands, and so the gap, were made self-consistent with spin–orbit coupling, with no atom moved.", "Coordinates of k are in the reciprocal axes of the conventional cell.", "The remaining notes are on the crystal's structure and ground state.", "In a wide-gap oxide of Ti, V, Nb, Ta, Mo or W, the gap in r²SCAN is typically 0 to 15% below the measured edge of absorption, by our tests."], "values": {"r²SCAN_gap_without_the_coupling_eV": 4.04, "r²SCAN_gap_with_the_coupling_eV": 4.04, "valence_top_at": "zone-boundary point k = (0, 0.5, 0.5)", "conduction_bottom_at": "Γ", "valence_spin_splitting_meV": 0, "valence_spin_splitting_coefficient_α_eV_Å": "under 0.05", "conduction_spin_splitting_meV": 0, "conduction_spin_splitting_coefficient_α_eV_Å": "under 0.05"}, "structure": {"cell": {"a": 5.952, "b": 5.962, "c": 19.284, "alpha": 81.7, "beta": 82.42, "gamma": 60.09}, "sites": [["Sr", "1a", 0, 0, 0], ["Sr", "1a", 0.0257, 0.081, 0.8166], ["Sr", "1a", 0.177, 0.2625, 0.402], ["Sr", "1a", 0.2273, 0.3586, 0.2186], ["Sr", "1a", 0.3091, 0.3161, 0.0301], ["Sr", "1a", 0.3882, 0.4441, 0.689], ["Sr", "1a", 0.4734, 0.5877, 0.5004], ["Sr", "1a", 0.5252, 0.6342, 0.3178], ["Sr", "1a", 0.6641, 0.7178, 0.9011], ["Sr", "1a", 0.6924, 0.7954, 0.7183], ["Sr", "1a", 0.8271, 0.8905, 0.5292], ["Sr", "1a", 0.8774, 0.0428, 0.1888], ["Nb", "1a", 0.0281, 0.2454, 0.6093], ["Nb", "1a", 0.342, 0.3997, 0.8596], ["Nb", "1a", 0.6742, 0.6796, 0.1093], ["Nb", "1a", 0.8483, 0.9568, 0.359], ["O", "1a", 0.0065, 0.6797, 0.1093], ["O", "1a", 0.0528, 0.5182, 0.7954], ["O", "1a", 0.0836, 0.0691, 0.2964], ["O", "1a", 0.0968, 0.6719, 0.9236], ["O", "1a", 0.1479, 0.7031, 0.4167], ["O", "1a", 0.1601, 0.0632, 0.529], ["O", "1a", 0.1831, 0.4761, 0.5817], ["O", "1a", 0.2153, 0.1081, 0.6901], ["O", "1a", 0.2337, 0.1548, 0.9126], ["O", "1a", 0.4443, 0.6453, 0.802], ["O", "1a", 0.4863, 0.8041, 0.0288], ["O", "1a", 0.5194, 0.0392, 0.1369], ["O", "1a", 0.5411, 0.5553, 0.1898], ["O", "1a", 0.5443, 0.2005, 0.3047], ["O", "1a", 0.5903, 0.1199, 0.7984], ["O", "1a", 0.6244, 0.8425, 0.422], ["O", "1a", 0.6283, 0.2911, 0.9244], ["O", "1a", 0.6967, 0.5777, 0.6097], ["O", "1a", 0.7522, 0.2404, 0.4214], ["O", "1a", 0.7976, 0.0904, 0.6361], ["O", "1a", 0.9023, 0.32, 0.0817], ["O", "1a", 0.9294, 0.6883, 0.2941]], "relaxed_in": "r²SCAN", "starting_structure": "a calculated one from the Alexandria database"}, "ground_state": {"method": "r²SCAN", "program": "dft", "energy_above_hull_meV_per_atom": 0, "magnetic_order": "none"}, "notes_on_the_results": {"notes": ["Without the coupling, neither edge is a threefold level that lies clear of the other bands, so no split-off energy is given.", "Spins at the valence edge: the band's two branches lie within 1 meV of each other. Near the zone-boundary point k = (0, 0.5, 0.5) they have no splitting that is linear in k, or one with a coefficient under 0.05 eV Å.", "Spins at the conduction edge: the band's two branches lie within 1 meV of each other. Near Γ they have no splitting that is linear in k, or one with a coefficient under 0.05 eV Å."]}, "run_times": {"this_property": ["r²SCAN+SOC single point with band energies (38 atoms, 16 k-points, with a search for the band edges over many further k-points): 7.0 min on 16 vCPUs (AMD EPYC)."]}}